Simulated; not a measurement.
{"formula": "Na2ZnSn2S6", "space_group": "Fdd2", "property": "relaxed structure and ground state", "method": {"name": "PBEsol", "program": "VASP 6.6.1", "in_general": "The crystal is relaxed with density functional theory in VASP, a plane-wave PAW code, using PBEsol, a GGA functional, with spin. DFT starts from a learned potential's guess (PET-MAD or PET-OMat) where that lies near the starting structure, and from the starting structure too where the guess goes far. A few collinear magnetic orders are tried wherever a moment survives, and the relaxation keeps the starting symmetry unless such an order lowers it. All this is at 0 K, for perfectly ordered crystals, without zero-point energy, spin–orbit coupling, a Hubbard U or long-range dispersion forces. VASP gives the energies, forces and stresses, and our own optimiser moves the atoms and the cell, with the stress corrected for the finite cutoff."}, "values": {"volume_Å3_per_atom": 25.07, "density_g_per_cm3": 3.26, "formation_energy_eV_per_atom": -0.707, "band_gap_eV": 1.7, "least_direct_gap_eV": 1.7, "magnetic_order": "none"}, "structure": {"cell": {"a": 12.979, "b": 23.408, "c": 7.263}, "sites": [["Na", "16b", 0.0802, 0.2013, 0], ["Zn", "8a", 0, 0, 0.2363], ["Sn", "16b", 0.122, 0.1112, 0.51], ["S", "16b", 0.0346, 0.4207, 0.5531], ["S", "16b", 0.0558, 0.3624, 0.0725], ["S", "16b", 0.1045, 0.2645, 0.6692]], "relaxed_in": "PBEsol", "starting_structure": "a measured one from the Crystallography Open Database", "before_relaxation": {"space_group": "Fdd2", "cell": {"a": 12.951, "b": 23.58, "c": 7.285}, "sites": [["Na", "16b", 0.0803, 0.2028, 0], ["Zn", "8a", 0, 0, 0.2381], ["Sn", "16b", 0.1234, 0.1115, 0.511], ["S", "16b", 0.0374, 0.4209, 0.5546], ["S", "16b", 0.0545, 0.364, 0.0696], ["S", "16b", 0.1035, 0.266, 0.6728]]}}, "measured": ["Measured at an unlisted temperature: a = 12.951 Å, b = 23.580 Å and c = 7.285 Å (Yohannan and Vidyasagar, Journal of Solid State Chemistry, 2016; COD 1561496). The relaxed volume is 0.8% smaller. In the measured cell, the relaxed fractional coordinates put every atom within 0.05 Å of its measured place."], "notes_on_the_results": {"notes": ["Relaxed Na₂ZnSn₂S₆: space group Fdd2, 22 atoms in the primitive cell, 25.07 Å³ per atom, 3.26 g/cm³", "Neighbours: Na has 5 S at 2.81 to 3.24 Å [2 more S at 3.82 to 3.87 Å]. Zn has 4 S at 2.33 Å [ZnS₄ tetrahedron]. Sn has 4 S (2 at 2.38, 1 at 2.43 and 1 at 2.46 Å) [SnS₄ tetrahedron, angles 101 to 117°]. S1 has 1 Zn at 2.33 Å, 1 Sn at 2.38 Å (Zn–S–Sn 102°) and 2 Na at 2.91 and 3.24 Å. S2 has 2 Sn at 2.43 and 2.46 Å (101° apart) and 1 Na at 2.86 Å. S3 has 1 Zn at 2.33 Å, 1 Sn at 2.38 Å (Zn–S–Sn 101°) and 2 Na at 2.81 and 2.84 Å. The shortest Na–Sn distance is 3.61 Å, Zn–Sn 3.64 Å and Sn–Sn 3.77 Å.", "Formation energy: −0.707 eV per atom, from bcc Na (space group Im-3m), hcp Zn (space group P6_3/mmc), white Sn (space group I4_1/amd; PBEsol puts this form 30 meV per atom lower than grey Sn) and orthorhombic S₈ (space group Fddd).", "Magnetism: no moments survive from a start with parallel spins.", "Band gap (PBEsol): 1.70 eV, direct, at Γ."]}, "run_times": {"this_calculation": ["VASP, PBEsol single point, 2 runs (22 atoms): 2.2 min (48 k-points) and 3.9 min (12 k-points, spin-polarised, light settings) on 32 vCPUs (AMD EPYC).", "The learned potential PET-OMat, finite-difference Hessian to precondition DFT's relaxation (22 atoms): 12 s on 4 vCPUs (AMD EPYC).", "VASP, PBEsol relaxation (22 atoms, 12 k-points, 3 steps): 2.7 min on 32 vCPUs (AMD EPYC).", "VASP, PBEsol single point with band energies (22 atoms, 20 k-points, bands at 42 k-points): 4.3 min on 32 vCPUs (AMD EPYC).", "Together these used 7.0 vCPU-hours."]}}